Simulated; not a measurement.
{"formula": "Ba2In6Ge3", "space_group": "P-62m", "property": "plasma frequency and Fermi velocity", "method": {"name": "r²SCAN", "program": "The DFT code and BoltzTraP2 26.3.1", "known_error": "In our tests on 28 metals, its plasma frequencies missed the measured ones by 13% in the median and were mostly too high, most of all in the magnets Fe and FeSn, at 1.7 and 2.6 times the measured."}, "notes": ["BoltzTraP2 interpolated the bands from 80 irreducible k-points. The sums over the Fermi surface are at 300 K, without spin–orbit coupling. The plasma frequency is Drude's, unscreened. All electrons are taken to have one mean free path λ, which isn't calculated. Correlations that make electrons heavier are left out."], "values": {"plasma_frequency_eV": 3.41, "rms_fermi_velocity_1e5_m_per_s": 5.15, "resistivity_times_mean_free_path_1e-16_ohm_m2": 24.7, "lowest_plasma_frequency_eV": 3.4, "highest_plasma_frequency_eV": 3.45, "resistivity_times_mean_free_path_along_best_axis_1e-16_ohm_m2": 23.4, "resistivity_times_mean_free_path_along_worst_axis_1e-16_ohm_m2": 27.7}, "structure": {"cell": {"a": 8.976, "c": 4.471}, "sites": [["Ba", "2c", "1/3", "2/3", 0], ["In", "3f", 0.1944, 0, 0], ["In", "3g", 0.6994, 0, 0.5], ["Ge", "3g", 0.3843, 0, 0.5]], "relaxed_in": "r²SCAN", "starting_structure": "a calculated one from the Alexandria database"}, "ground_state": {"method": "r²SCAN", "program": "dft", "energy_above_hull_meV_per_atom": 129, "magnetic_order": "none"}, "notes_on_the_results": {"notes": ["The plasma frequency is 3.40 eV in the ab plane and 3.45 along c, with a root mean square of 3.41. On their own k-mesh, these sums have 0.48 states per eV and atom at the Fermi level.", "The resistivity times λ is 23.4 × 10⁻¹⁶ Ω m² in the ab plane and 27.7 along c, with a harmonic mean of 24.7."]}, "run_times": {"this_property": ["r²SCAN single point with band energies (11 atoms, 225 k-points, bands at 36 k-points): 45 s on 4 vCPUs (Intel Xeon).", "r²SCAN single point with band energies, 2 runs (11 atoms, 225 k-points): 28 s (bands at 80 k-points) and 65 s (bands at 320 k-points) on 16 vCPUs (Intel Xeon).", "BoltzTraP2, band interpolation and Boltzmann transport, 2 runs (11 atoms, 5 bands): 6 s (36 irreducible k-points) and 6 s (80 irreducible k-points) on 4 vCPUs (AMD EPYC).", "Together these used 29 vCPU-minutes."]}}